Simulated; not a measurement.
{"formula": "Pd2AsTe", "space_group": "P2_1/c", "property": "Bader charges", "method": {"name": "r²SCAN, with Bader's analysis of the density", "program": "our DFT code", "known_error": "In our tests on over 100 crystals, our DFT code's and VASP's mean charges of an element differed by 0.01 e in the median, and by about 0.3 e at most, in perchlorates, where our DFT code's match a calculation with all the electrons."}, "notes": ["Sites are numbered by element in the order of the structure's list, and are given only where an element's atoms differ by 0.05 e or more.", "A Bader charge is not an oxidation state: in a salt it's usually smaller, and in an alloy it also counts how the atoms share the space.", "Our own script averages the atoms' charges, and gives any maximum of the density on a bond between two like atoms of a non-metal or metalloid to those atoms.", "Electrons between the atoms, as in an electride, count as an atom's unless the density has a maximum there.", "The values leave out spin–orbit coupling."], "caution": "The crystal's structure or ground state is in some doubt; see the notes after the results.", "structure": {"cell": {"a": 8.248, "b": 6.546, "c": 5.889, "beta": 97.22}, "sites": [["Pd", "4e", 0.107, 0.2041, 0.0101], ["Pd", "4e", 0.3191, 0.7188, 0.5708], ["As", "4e", 0.106, 0.5774, 0.8205], ["Te", "4e", 0.3659, 0.0813, 0.7766]], "relaxed_in": "r²SCAN", "starting_structure": "a calculated one from the Alexandria database"}, "values": {"mean_charges_e": {"Pd": -0.09, "As": 0.09, "Te": 0.09}, "charges_of_unlike_sites_e": {"Pd1": -0.06, "Pd2": -0.12}, "mean_basin_volumes_Å3": {"Pd": 17.5, "As": 17.8, "Te": 26.1}}, "ground_state": {"method": "r²SCAN", "program": "our DFT code", "energy_above_hull_meV_per_atom": 48, "magnetic_order": "none"}, "notes_on_the_results": {"notes": ["The remaining notes are on the crystal's structure and ground state.", "Learned potentials relaxed some other structures of this formula and put them higher, and DFT didn't calculate them, so one may still be lower."]}, "run_times": {"this_property": ["Our DFT code, r²SCAN single point with Bader charges (16 atoms, 280 k-points): 24 s on 16 vCPUs (Intel Xeon)."]}}